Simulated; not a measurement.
{"formula": "Zn3Mn2Si4O14", "space_group": "C2/c", "property": "Bader charges", "method": {"name": "r²SCAN+U (U = 1.7 eV on Mn), with Bader's analysis of the density", "program": "our DFT code", "known_error": "In our tests on over 100 crystals, our DFT code's and VASP's mean charges of an element differed by 0.01 e in the median, and by about 0.3 e at most, in perchlorates, where our DFT code's match a calculation with all the electrons."}, "notes": ["Sites are numbered by element in the order of the structure's list, and are given only where an element's atoms differ by 0.05 e or more.", "A Bader charge is not an oxidation state: in a salt it's usually smaller, and in an alloy it also counts how the atoms share the space.", "Our own script averages the atoms' charges, and gives any maximum of the density on a bond between two like atoms of a non-metal or metalloid to those atoms.", "The remaining notes are on the crystal's structure and ground state.", "In our tests on oxides, the gap in r²SCAN with a U missed measured ones by 0.5 eV on average, and was about as often too wide as too narrow.", "r²SCAN+U can choose the wrong magnetic order, or give one to a crystal that really has none."], "caution": "The crystal's structure or ground state is in some doubt; see the notes after the results.", "structure": {"cell": {"a": 16.433, "b": 7.686, "c": 9.837, "beta": 123}, "sites": [["Zn", "4e", 0, 0.3983, 0.25], ["Zn", "8f", 0.1643, 0.1127, 0.393], ["Mn", "4a", 0, 0, 0], ["Mn", "4e", 0, 0.7907, 0.25], ["Si", "8f", 0.1194, 0.3645, 0.1034], ["Si", "8f", 0.1836, 0.276, 0.703], ["O", "8f", 0.0496, 0.4042, 0.9108], ["O", "8f", 0.0678, 0.2428, 0.1745], ["O", "8f", 0.0745, 0.0401, 0.9109], ["O", "8f", 0.1032, 0.1342, 0.675], ["O", "8f", 0.1507, 0.468, 0.7243], ["O", "8f", 0.2039, 0.297, 0.5609], ["O", "8f", 0.2168, 0.2774, 0.1296]], "relaxed_in": "r²SCAN+U (U = 1.7 eV on Mn)", "starting_structure": "a calculated one from the Alexandria database"}, "values": {"mean_charges_e": {"Zn": 1.39, "Mn": 1.86, "Si": 3.33, "O": -1.51}, "charges_of_unlike_sites_e": {"O1": -1.51, "O2": -1.51, "O3": -1.17, "O4": -1.52, "O5": -1.69, "O6": -1.52, "O7": -1.69}, "mean_basin_volumes_Å3": {"Zn": 11.0, "Mn": 8.2, "Si": 2.7, "O": 14.3}}, "ground_state": {"method": "r²SCAN+U", "program": "our DFT code", "energy_above_hull_meV_per_atom": 82, "magnetic_order": "ferromagnetic", "kind_of_order_is_decided_in_this_method": false}, "notes_on_the_results": {"notes": ["The remaining notes are on the crystal's structure and ground state.", "The magnetic order is undecided, since the lowest states are too close to rank with confidence."]}, "run_times": {"this_property": ["Our DFT code, r²SCAN+U single point with Bader charges (46 atoms, 128 k-points, spin-polarised): 3.5 min on 16 vCPUs (Intel Xeon)."]}}